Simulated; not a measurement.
{"formula": "IrAs2", "space_group": "P2_1/c", "property": "an insulator's optical gap, which is its quasiparticle gap less the exciton's binding", "method": {"name": "G₀W₀ with the Wannier–Mott model, starting from the crystal as relaxed in r²SCAN", "program": "dft", "as_run": ["Optical gap by G₀W₀, with the Wannier–Mott model in place of the Bethe–Salpeter equation, in the DFT code, from r²SCAN's states on its structure from r²SCAN. Spin–orbit coupling, phonons and the ions' screening are left out."], "by_quantity": ["optical gap: G₀W₀ and the Wannier–Mott model, for the lowest exciton, which may be dark or indirect; estimated for the indirect exciton, with the direct one at 1.39 eV, and with the binding by the Wannier–Mott model"], "in_general": "The lowest singlet exciton's binding energy is taken off G₀W₀'s gap from r²SCAN. Spin–orbit coupling, phonons and the ions' screening are left out. The result missed 45 measured optical gaps above 3 eV by 0.4 eV on average, against HSE06's 0.8. It averaged 0.3 eV too low above 5 eV. Those tests extrapolated the basis, where this calculation takes the DFT code's correction for it, and their errors needn't hold where compact d or f levels form a band edge. The DFT code calculates the quasiparticle levels and solves the equation. Our own scripts extrapolate both in k-points, apply the DFT code's correction for the incomplete basis, subtract the binding from the gap, and use the Wannier–Mott formula for an exciton that is too wide.", "caveats": ["No parameter was fitted to measurement, but r²SCAN is G₀W₀'s usual start here because it came nearest to measured gaps in tests, which may have included this crystal."]}, "notes": ["Optical gap by G₀W₀, with the Wannier–Mott model in place of the Bethe–Salpeter equation, in the DFT code, from r²SCAN's states on its structure from r²SCAN. Spin–orbit coupling, phonons and the ions' screening are left out."], "caution": "Some of these results are doubtful; see the notes after them.", "values": {"optical_gap_by_G₀W₀_and_the_Wannier–Mott_model_in_eV": "1.16 (estimated for the indirect exciton, with the direct one at 1.39 eV, and with the binding by the Wannier–Mott model)", "energy_of_the_lowest_direct_exciton_by_G₀W₀_and_the_Wannier–Mott_model_in_eV": 1.39, "excess_of_the_least_direct_gap_over_the_band_gap_by_G₀W₀_before_the_exciton_in_eV": 0.22, "binding_energy_of_the_exciton_that_the_optical_gap_counts_in_eV": "0.01 (by the Wannier–Mott model)", "band_gap_by_G₀W₀_before_the_exciton_in_eV": 1.17, "is_found_to_have_a_dark_or_weak_lowest_exciton_with_no_bright_line_within_0.4_eV_(counted_as_no_if_its_brightness_isn't_calculated)": false}, "structure": {"cell": {"a": 6.09, "b": 6.097, "c": 6.189, "beta": 112.89}, "sites": [["Ir", "4e", 0.2275, 0.0004, 0.2085], ["As", "4e", 0.1616, 0.1291, 0.8161], ["As", "4e", 0.3456, 0.6256, 0.1265]], "relaxed_in": "r²SCAN", "starting_structure": "a measured one from the Crystallography Open Database"}, "notes_on_the_results": {"notes": ["Band gap by G₀W₀: 1.17 eV, indirect, from the zone-boundary point k = (0.5, 0, 0) to Γ. The least direct gap is 1.40 eV, at the zone-boundary point k = (0.5, 0.5, −0.5). Here k is in the reciprocal axes of the conventional cell.", "The bands' curvature at r²SCAN's least direct gap suggests an exciton with a radius of 57 Å, too wide for the equation's k-meshes, so the equation wasn't tried. The Wannier–Mott model stands in, with r²SCAN's masses and an electronic permittivity of 18.19 by perturbation theory. It gives a binding energy of 0.01 eV. The exciton's brightness isn't calculated.", "Optical gap: 1.16 eV, with a numerical error of about 0.25 eV. That error's share from the basis isn't measured for this crystal, but is taken as 40% of G₀W₀'s correction for it, and at least 0.25 eV. The optical gap is an estimate of the indirect exciton's energy. Only the direct exciton is calculated, which lies at 1.39 eV, and the indirect one is taken to be bound as strongly. Light makes an indirect exciton only with a phonon, so absorption begins weakly.", "The compact d levels of Ir converge very slowly with the basis in GW, so where they form a band edge, the gap rests on the DFT code's correction for that basis, and may be off by a few tenths of an eV. But its accuracy isn't established for Ir, where the error may be larger. Spin–orbit coupling narrows r²SCAN's gap by 0.04 eV, which isn't included."], "on_the_method": {"caveats": ["The bands' curvature at r²SCAN's least direct gap suggests an exciton with a radius of 57 Å, too wide for the equation's k-meshes, so the equation wasn't tried. The Wannier–Mott model stands in, with r²SCAN's masses and an electronic permittivity of 18.19 by perturbation theory. It gives a binding energy of 0.01 eV.", "The optical gap is an estimate of the indirect exciton's energy.", "The compact d levels of Ir converge very slowly with the basis in GW, so where they form a band edge, the gap rests on the DFT code's correction for that basis, and may be off by a few tenths of an eV. But its accuracy isn't established for Ir, where the error may be larger."], "uncertainty_of_the_calculation": {"optical gap": "0.25 eV"}}}, "run_times": {"this_calculation": ["G₀W₀@r²SCAN quasiparticle energies with their ground state (12 atoms, 16 k-points, 575 bands, 100 eV screening cutoff): 47 s on 4 vCPUs (Intel Xeon).", "G₀W₀@r²SCAN quasiparticle energies with their ground state (12 atoms, 36 k-points, 575 bands, 100 eV screening cutoff): 29 s on 16 vCPUs (Intel Xeon).", "G₀W₀@r²SCAN quasiparticle energies without the basis correction, with their ground state (12 atoms, 36 k-points, 575 bands, 100 eV screening cutoff): 22 s on 16 vCPUs (Intel Xeon).", "G₀W₀@r²SCAN quasiparticle energies with the basis correction, with their ground state (12 atoms, 36 k-points, 400 bands, 100 eV screening cutoff): 23 s on 16 vCPUs (Intel Xeon).", "r²SCAN single point with band energies, 3 runs (12 atoms): from 23 s (5×5×5 k-mesh, bands at 1 k-point) to 27 s (180 k-points, bands at 1 k-point) on 4 vCPUs (Intel Xeon), summing to 75 s.", "r²SCAN single point with band energies (12 atoms, 180 k-points, bands at 53 k-points): 8 s on 16 vCPUs (AMD EPYC).", "r²SCAN DFPT permittivity and Born charges with their ground state (12 atoms, 240 k-points, 3,520-point k-mesh for the field's response in a reduced basis): 27 min on 32 vCPUs (Intel Xeon).", "r²SCAN+SOC single point with band energies (12 atoms, 72 k-points, with a search for the band edges over many further k-points): 15 s on 16 vCPUs (AMD EPYC).", "Together these used 15 vCPU-hours."]}}